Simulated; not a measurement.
{"formula": "RhIr2Cu", "space_group": "C2/m", "property": "Mössbauer parameters", "of": {"nucleus": "193Ir"}, "method": {"name": "r²SCAN", "program": "dft", "known_error": "These runs use's own PAW data, which differ from the ground state's."}, "notes": ["Spin–orbit coupling is left out, which can move the gradients at and beside Ir. In our tests it moved some heavy elements' by next to nothing, and Bi's in Bi₂Se₃ by over half."], "structure": {"cell": {"a": 8.812, "b": 2.699, "c": 4.628, "beta": 100.29}, "sites": [["Rh", "2a", 0, 0, 0], ["Ir", "4i", 0.2515, 0, 0.747], ["Cu", "2d", 0, 0.5, 0.5]], "relaxed_in": "r²SCAN", "starting_structure": "a calculated one from the Alexandria database"}, "values": {"sites": {"Ir": {"isomer_shift_mm_per_s": 0.5, "quadrupole_splitting_mm_per_s": 0.95, "Vzz_1e21_V_per_m2": 6.14, "asymmetry": 0.14, "Vzz_axis": "at 37° to its shortest bond (to Cu)"}}}, "ground_state": {"method": "r²SCAN", "program": "dft", "energy_above_hull_meV_per_atom": 49, "magnetic_order": "none"}, "notes_on_the_results": {"notes": ["The parameters are for atoms at rest. Velocities are for the γ ray of 73 keV. The splitting has the sign of eQVzz, for the ground level's tabulated quadrupole moment Q of +751 mb (Stone, IAEA, INDC(NDS)-0833, 2021).", "By Löwdin's projections in the DFT code, Ir's d orbitals hold 7.92 electrons, and dxy + dx²−y² − (dxz + dyz)/2 − dz² is −0.13, with z along the axis of Vzz. These counts move charge from anions to cations, so they compare only between sites with like neighbours, and to about 0.03 electron. A positive imbalance makes Vzz more positive, but uneven p orbitals, which aren't counted, often outweigh it.", "The isomer shift is against Ir metal, from the density at the nucleus by a straight line that is fitted to the measured shifts of 7 sites. So few sites make the known error itself unsure, and five of them are complex ions, which we calculated in salts of our own choice."]}, "run_times": {"this_property": ["r²SCAN single point with electric field gradients (4 atoms, 19,000 k-points): 47 s on 16 vCPUs (Intel Xeon).", "r²SCAN single point with electric field gradients on a coarser k-mesh as a check (4 atoms, 7,776 k-points): 2.3 min on 4 vCPUs (Intel Xeon).", "r²SCAN single point (4 atoms, 3,960 k-points): 19 s on 16 vCPUs (AMD EPYC).", "Together these used 27 vCPU-minutes."]}}